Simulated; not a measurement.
{"formula": "Hf(H2PO4)(PO4)·2H2O", "space_group": "P2_1", "property": "dielectric response", "method": {"name": "r²SCAN perturbation theory for the field, and r²SCAN+rVV10 finite displacements for the vibrations, at 0 K", "program": "dft", "known_error": "In our tests against measurements, in r²SCAN, electronic permittivities under 5, in transition metals' compounds, were typically 10% off (4 crystals), and static ones under 20 were 4% off (85, mostly measured at room temperature), but no tested crystal was molecular or hydrogen-bonded."}, "notes": ["Harmonic stretches of bonds to H lie several per cent above the real ones.", "Any group that turns in the real crystal, and would add to the static permittivity, is held here in one orientation.", "The indices and the reflectance, at normal incidence, hold well below the gap and above the vibrations, and the polarisability is by Clausius and Mossotti's relation. A single permittivity is a mean over directions, and the single index and the reflectance follow from the mean electronic permittivity. The principal indices are listed lowest first, and the birefringence is their spread.", "Tensors have x along a and y in the plane of a and b, and a Born tensor is that of the atom at its site's listed position, with a row for each direction of the field. An element's sites are numbered in the structure's order.", "The listed frequencies are harmonic, at Γ and transverse, with each degenerate set given once. Stability away from Γ wasn't calculated.", "The static permittivity is for a cell that keeps its shape, so it leaves out any part from a piezoelectric strain.", "The values leave out spin–orbit coupling.", "The remaining notes are on the crystal's structure and ground state.", "The gap in r²SCAN+rVV10 is typically 20 to 30% too narrow, by our tests."], "structure": {"cell": {"a": 5.355, "b": 6.568, "c": 12.217, "beta": 100.97}, "sites": [["Hf", "2a", 0.1819, -0.0028, 0.3701], ["H", "2a", -0.0567, 0.1453, 0.9717], ["H", "2a", 0.0057, 0.0756, 0.0953], ["H", "2a", 0.1091, 0.4045, 0.1289], ["H", "2a", 0.168, 0.5719, 0.2223], ["H", "2a", 0.3554, 0.074, 0.0399], ["H", "2a", 0.5158, 0.9059, 0.8141], ["P", "2a", 0.2453, 0.4961, 0.4421], ["P", "2a", 0.3802, 0.5879, 0.8069], ["O", "2a", 0.0827, 0.5003, 0.5322], ["O", "2a", 0.1129, 0.5022, 0.7727], ["O", "2a", 0.0661, 0.1637, 0.0418], ["O", "2a", 0.1855, 0.6821, 0.3651], ["O", "2a", 0.186, 0.3077, 0.3689], ["O", "2a", 0.2131, 0.5244, 0.1529], ["O", "2a", 0.3548, 0.8238, 0.7952], ["O", "2a", 0.4655, 0.5287, 0.9324], ["O", "2a", 0.4298, 0.0042, 0.259], ["O", "2a", 0.4733, -0.0029, 0.5027]], "relaxed_in": "r²SCAN+rVV10", "starting_structure": "a calculated one from the Materials Project"}, "values": {"static_permittivity": 6.81, "electronic_permittivity": 2.46, "ionic_permittivity": 4.36, "refractive_index": 1.57, "principal_refractive_indices": [1.547, 1.556, 1.599], "birefringence": 0.052, "reflectance_below_the_gap": 0.049, "electronic_polarisability_Å3_per_formula_unit": 16.5, "static_permittivity_tensor": [[6.49, 0, 0.18], [0, 6.85, 0], [0.18, 0, 7.09]], "electronic_permittivity_tensor": [[2.56, 0, 0], [0, 2.42, 0], [0, 0, 2.39]], "born_charges_e": [{"site": "Hf", "mean": 5.2, "tensor": [[5.75, -0.04, 0.3], [0.05, 5.38, -0.34], [-0.31, 0.04, 4.46]]}, {"site": "H1", "mean": 0.65, "tensor": [[0.37, 0.05, 0.24], [0.09, 0.43, 0.28], [0.27, 0.21, 1.16]]}, {"site": "H2", "mean": 0.53, "tensor": [[0.51, 0.07, -0.26], [0.02, 0.31, -0.08], [-0.25, -0.13, 0.77]]}, {"site": "H3", "mean": 0.53, "tensor": [[0.35, 0.05, 0.07], [0.07, 0.69, 0.19], [0.1, 0.17, 0.56]]}, {"site": "H4", "mean": 0.57, "tensor": [[0.27, -0.05, -0.08], [-0.06, 0.52, 0.28], [-0.11, 0.26, 0.91]]}, {"site": "H5", "mean": 0.71, "tensor": [[1.24, -0.28, 0.16], [-0.19, 0.41, -0.02], [0.38, -0.12, 0.5]]}, {"site": "H6", "mean": 0.78, "tensor": [[1.08, 0.49, 0.16], [0.67, 0.79, 0.17], [0.24, 0.2, 0.46]]}, {"site": "P1", "mean": 4.1, "tensor": [[4.3, 0.02, -0.29], [0.01, 4.57, 0.14], [0.21, -0.02, 3.42]]}, {"site": "P2", "mean": 3.57, "tensor": [[4.29, 0.12, -0.08], [-0.08, 2.84, 0.01], [-0.03, 0.48, 3.57]]}, {"site": "O1", "mean": -1.97, "tensor": [[-2.99, -0.02, 1.53], [0.08, -1.12, -0.11], [1.1, 0, -1.8]]}, {"site": "O2", "mean": -1.86, "tensor": [[-2.67, -0.39, -0.86], [-0.28, -0.96, -0.22], [-0.7, -0.25, -1.94]]}, {"site": "O3", "mean": -1.12, "tensor": [[-1.13, 0.08, -0.03], [0.06, -0.84, -0.24], [-0.2, 0.01, -1.41]]}, {"site": "O4", "mean": -2.05, "tensor": [[-1.06, 0.07, 0.03], [0.13, -3.56, 0.48], [-0.04, 0.5, -1.54]]}, {"site": "O5", "mean": -1.99, "tensor": [[-1.11, -0.07, -0.02], [-0.15, -3.57, -0.66], [-0.05, -0.62, -1.3]]}, {"site": "O6", "mean": -1.12, "tensor": [[-0.9, 0.3, -0.21], [0.33, -1.09, -0.03], [-0.26, 0, -1.37]]}, {"site": "O7", "mean": -1.34, "tensor": [[-1.32, -0.36, -0.06], [-0.32, -1.81, -0.03], [-0.12, -0.26, -0.88]]}, {"site": "O8", "mean": -1.35, "tensor": [[-1.44, -0.1, -0.32], [-0.05, -0.77, 0.16], [-0.36, 0.12, -1.85]]}, {"site": "O9", "mean": -1.88, "tensor": [[-2.7, -0.38, 1.18], [-0.35, -1.03, 0.27], [1.19, 0.33, -1.92]]}, {"site": "O10", "mean": -1.94, "tensor": [[-2.85, 0, -1.45], [0.06, -1.18, 0.11], [-1.04, 0, -1.78]]}], "infrared_active_frequencies_cm-1": [48, 53, 57, 62, 78, 88, 89, 90, 106, 108, 116, 116, 125, 128, 142, 156, 158, 159, 161, 168, 169, 180, 193, 214, 217, 221, 226, 231, 233, 243, 254, 256, 263, 285, 296, 329, 329, 334, 351, 353, 363, 372, 387, 399, 403, 414, 415, 425, 429, 499, 508, 517, 521, 526, 531, 537, 553, 566, 576, 594, 602, 617, 637, 645, 664, 684, 713, 718, 725, 875, 881, 912, 927, 929, 935, 947, 990, 1015, 1018, 1024, 1024, 1034, 1037, 1062, 1072, 1078, 1085, 1095, 1102, 1146, 1222, 1236, 1264, 1296, 1304, 1570, 1574, 1655, 1656, 2933, 2936, 3081, 3087, 3383, 3421, 3534, 3548, 3572, 3574, 3611, 3617], "permittivity_that_each_adds": [0.0, 0.07, 0.03, 0.0, 0.0, 0.12, 0.01, 0.02, 0.04, 0.03, 0.01, 0.17, 0.19, 0.16, 0.01, 0.2, 0.0, 0.01, 0.14, 0.1, 0.06, 0.0, 0.05, 0.0, 0.22, 0.01, 0.16, 0.52, 0.1, 0.24, 0.01, 0.08, 0.0, 0.01, 0.13, 0.34, 0.0, 0.03, 0.03, 0.01, 0.01, 0.01, 0.02, 0.0, 0.0, 0.0, 0.0, 0.02, 0.0, 0.04, 0.0, 0.0, 0.03, 0.02, 0.02, 0.0, 0.05, 0.0, 0.0, 0.01, 0.0, 0.05, 0.0, 0.01, 0.0, 0.01, 0.02, 0.02, 0.04, 0.01, 0.0, 0.01, 0.02, 0.0, 0.03, 0.0, 0.01, 0.13, 0.03, 0.01, 0.01, 0.16, 0.0, 0.02, 0.03, 0.02, 0.0, 0.0, 0.08, 0.01, 0.02, 0.0, 0.0, 0.01, 0.0, 0.0, 0.0, 0.0, 0.0, 0.01, 0.01, 0.02, 0.0, 0.0, 0.01, 0.0, 0.0, 0.0, 0.0, 0.01, 0.0], "other_optical_frequencies_cm-1": [], "highest_polar_longitudinal_frequency_cm-1": 3628}, "ground_state": {"method": "r²SCAN+rVV10", "program": "dft", "energy_above_hull_meV_per_atom": 12, "magnetic_order": "none"}, "notes_on_the_results": {"notes": ["Light that passes straight through the layers has indices of 1.556 and 1.599, which differ by 0.043.", "For a field straight across the layers the static permittivity is 7.09. Of the 4.36 that the ions add to the mean permittivity, 0.52 comes from the vibration at 231 cm⁻¹ (kinetic energy 63% O and 26% Hf). The lowest vibration that adds 0.1 or more is at 88 cm⁻¹ (55% O and 40% Hf), and adds 0.12. The polar vibrations' mean frequency, weighted by what each adds and taken over inverse squares, is 185 cm⁻¹. That leaves out those under 57 cm⁻¹, which together add only 0.07.", "The lowest optical vibration's kinetic energy is 72% O, 13% Hf and 11% P, and the highest one's 94% H."]}, "run_times": {"this_property": ["r²SCAN+rVV10 finite-difference Γ-point phonons with their ground state (38 atoms, 24 k-points): 18 min on 16 vCPUs (Intel Xeon).", "r²SCAN DFPT permittivity and Born charges with their ground state (38 atoms, 24 k-points, further k-points of its own for the field's response): 56 s on 16 vCPUs (Intel Xeon).", "Together these used 5.0 vCPU-hours."]}}